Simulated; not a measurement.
{"series": "Pd on B's site in different crystals", "what_changes": "the host, in order of its band gap", "about": "These values are gathered from the members' own records, and the series may have further members that aren't given here. A pair of members is compared in the methods that have both. The methods disagree on it if two put it in opposite orders, each by more than any stated margin, and it's otherwise too close to tell if one is within that margin. Signs are counted likewise. A percentage is null where the mean size is within the margin. Agreement between methods doesn't show that they're right.", "quantities": [{"quantity": "the donor level, at which it stops being positive, in eV below the conduction-band bottom", "methods_and_checks": ["Each member is one guest atom in a supercell at one k-point, corrected for the cell's size, and usually by a larger cell in r²SCAN, which in narrow gaps has four. With VASP its structures were searched for in PBEsol and relaxed in r²SCAN, with rVV10 where that is named. The hybrids HSE06 and DD-RSH-CAM, in our DFT code, start mainly from those and from each other's, and r²SCAN's levels are set against HSE06's band edges, so the three aren't independent. Spin–orbit coupling is left out. Where an element has several sites, members may be on different ones. A value that isn't settled is left out, and the members' own records have further doubts. On 104 measured levels r²SCAN was 14% of the gap off on average, which passed our mark. It missed on 3d metals on a site and in Ge. On 105 measured levels HSE06 was 13% of the gap off on average, which passed our mark. It missed on 3d metals on a site, on interstitials and in Ge. On 98 measured levels DD-RSH-CAM was 16% of the gap off on average, which passed our mark. It missed on 3d metals on a site, on interstitials, in Ge, on single acceptors, on interstitial hydrogen and on 3d metals. The tests of the method as it's run here weren't blind: the calculation, and our rules for which values count, were refined after results on those cases had been seen, though nothing was fitted to them. In earlier blind tests against measurement, all three passed our mark on hydrogen and missed it on single donors, and r²SCAN passed it on 3d metals and missed it on single acceptors. A level in the gap is never negative, so the tally of signs says nothing here."], "members": [{"member": "BAs (F-43m)", "r²SCAN": 1.2, "HSE06": 1.29, "DD-RSH-CAM": 1.2}, {"member": "BP (F-43m)", "r²SCAN": 1.11, "HSE06": 1.23, "DD-RSH-CAM": 1.18}, {"member": "Al7BN8 (Cm)", "r²SCAN": 3.81, "HSE06": 4.09, "DD-RSH-CAM": 4.67}, {"member": "BN (P6_3/mmc)", "r²SCAN+rVV10": 3.97, "HSE06": 4.15, "DD-RSH-CAM": 4.85}, {"member": "BN (F-43m)", "r²SCAN": 4.17, "HSE06": 4.53, "DD-RSH-CAM": 4.98}], "agreement": {"margin": 0.05, "all methods": {"on_each_member's_sign": {"agree": 5, "disagree": 0}, "on_each_pair's_order": {"agree": 9, "disagree": 0, "too_close_to_tell": 1}}, "DD-RSH-CAM against HSE06": {"on_each_member's_sign": {"agree": 5, "disagree": 0}, "on_each_pair's_order": {"agree": 9, "disagree": 0, "too_close_to_tell": 1}, "mean_difference": 0.318, "mean_absolute_difference_as_percent_of_the_mean_size": 12.2, "mean_absolute_difference_in_changes_between_members_as_percent_of_their_mean_size": 23.4}, "r²SCAN against HSE06": {"on_each_member's_sign": {"agree": 4, "disagree": 0}, "on_each_pair's_order": {"agree": 6, "disagree": 0}, "mean_difference": -0.213, "mean_absolute_difference_as_percent_of_the_mean_size": 7.6, "mean_absolute_difference_in_changes_between_members_as_percent_of_their_mean_size": 7.6}}}, {"quantity": "the acceptor level, at which it turns negative, in eV above the valence-band top", "methods_and_checks": ["Each member is one guest atom in a supercell at one k-point, corrected for the cell's size, and usually by a larger cell in r²SCAN, which in narrow gaps has four. With VASP its structures were searched for in PBEsol and relaxed in r²SCAN, with rVV10 where that is named. The hybrids HSE06 and DD-RSH-CAM, in our DFT code, start mainly from those and from each other's, and r²SCAN's levels are set against HSE06's band edges, so the three aren't independent. Spin–orbit coupling is left out. Where an element has several sites, members may be on different ones. A value that isn't settled is left out, and the members' own records have further doubts. On 104 measured levels r²SCAN was 14% of the gap off on average, which passed our mark. It missed on 3d metals on a site and in Ge. On 105 measured levels HSE06 was 13% of the gap off on average, which passed our mark. It missed on 3d metals on a site, on interstitials and in Ge. On 98 measured levels DD-RSH-CAM was 16% of the gap off on average, which passed our mark. It missed on 3d metals on a site, on interstitials, in Ge, on single acceptors, on interstitial hydrogen and on 3d metals. The tests of the method as it's run here weren't blind: the calculation, and our rules for which values count, were refined after results on those cases had been seen, though nothing was fitted to them. In earlier blind tests against measurement, all three passed our mark on hydrogen and missed it on single donors, and r²SCAN passed it on 3d metals and missed it on single acceptors. A level in the gap is never negative, so the tally of signs says nothing here."], "members": [{"member": "BAs (F-43m)", "r²SCAN": 1.25, "HSE06": 1.15, "DD-RSH-CAM": 1.18}, {"member": "BP (F-43m)", "r²SCAN": 1.55, "HSE06": 1.41, "DD-RSH-CAM": 1.44}, {"member": "Al7BN8 (Cm)", "r²SCAN": 2.16, "HSE06": 1.83, "DD-RSH-CAM": 2.26}, {"member": "BN (P6_3/mmc)", "r²SCAN+rVV10": 3.01, "HSE06": 2.9, "DD-RSH-CAM": 3.39}, {"member": "BN (F-43m)", "r²SCAN": 3.54, "HSE06": 3.25, "DD-RSH-CAM": 3.72}], "agreement": {"margin": 0.05, "all methods": {"on_each_member's_sign": {"agree": 5, "disagree": 0}, "on_each_pair's_order": {"agree": 10, "disagree": 0}}, "DD-RSH-CAM against HSE06": {"on_each_member's_sign": {"agree": 5, "disagree": 0}, "on_each_pair's_order": {"agree": 10, "disagree": 0}, "mean_difference": 0.29, "mean_absolute_difference_as_percent_of_the_mean_size": 13.8, "mean_absolute_difference_in_changes_between_members_as_percent_of_their_mean_size": 23.9}, "r²SCAN against HSE06": {"on_each_member's_sign": {"agree": 4, "disagree": 0}, "on_each_pair's_order": {"agree": 6, "disagree": 0}, "mean_difference": 0.215, "mean_absolute_difference_as_percent_of_the_mean_size": 11.3, "mean_absolute_difference_in_changes_between_members_as_percent_of_their_mean_size": 12.5}}}, {"quantity": "formation energy from the elements at 0 K, with the Fermi level in mid-gap, in eV", "methods_and_checks": ["The guest comes from its element at 0 K, and any atom that it replaces returns to its own, so no compound limits their chemical potentials. The Fermi level is in the middle of HSE06's gap, and each method has its own lowest charge there. The elements have r²SCAN's structures and magnetic orders in each method, but for weak moments and moves worth under 0.05 eV, and any change that r²SCAN found in a larger supercell is added in each. Unless it's noted otherwise, the r²SCAN and rev-vdW-DF2 values are VASP's, shifted by our DFT code's difference from it on single points in r²SCAN. The HSE06 value comes from the same code and supercells as its levels, with no dispersion forces. The rev-vdW-DF2 value comes from single points in VASP on r²SCAN's structures and spins, at each charge within 0.5 eV of the lowest in r²SCAN. HSE06's and rev-vdW-DF2's formation energies haven't been checked against measurements."], "members": [{"member": "BAs (F-43m)", "note": "HSE06's value rests on elemental Pd, and a hybrid is poorly suited to a metal with partly filled d bands.", "r²SCAN": 2.91, "HSE06": 2.76, "rev-vdW-DF2": 2.87}, {"member": "BP (F-43m)", "note": "HSE06's value rests on elemental Pd, and a hybrid is poorly suited to a metal with partly filled d bands.", "r²SCAN": 3.9, "HSE06": 3.8, "rev-vdW-DF2": 3.83}, {"member": "Al7BN8 (Cm)", "note": "HSE06's value rests on elemental Pd, and a hybrid is poorly suited to a metal with partly filled d bands.", "r²SCAN": 3.78, "HSE06": 3.46, "rev-vdW-DF2": 4.08}, {"member": "BN (P6_3/mmc)", "note": "HSE06's value rests on elemental Pd, and a hybrid is poorly suited to a metal with partly filled d bands.", "r²SCAN+rVV10": 8.67, "HSE06": 8.76, "rev-vdW-DF2": 8.49}, {"member": "BN (F-43m)", "note": "HSE06's value rests on elemental Pd, and a hybrid is poorly suited to a metal with partly filled d bands.", "r²SCAN": 11.98, "HSE06": 11.82, "rev-vdW-DF2": 11.95}], "agreement": {"margin": 0.1, "all methods": {"on_each_member's_sign": {"agree": 5, "disagree": 0}, "on_each_pair's_order": {"agree": 9, "disagree": 1}}, "rev-vdW-DF2 against HSE06": {"on_each_member's_sign": {"agree": 5, "disagree": 0}, "on_each_pair's_order": {"agree": 9, "disagree": 1}, "mean_difference": 0.124, "mean_absolute_difference_as_percent_of_the_mean_size": 3.8, "mean_absolute_difference_in_changes_between_members_as_percent_of_their_mean_size": 8.0}, "r²SCAN against HSE06": {"on_each_member's_sign": {"agree": 4, "disagree": 0}, "on_each_pair's_order": {"agree": 6, "disagree": 0}, "mean_difference": 0.183, "mean_absolute_difference_as_percent_of_the_mean_size": 3.3, "mean_absolute_difference_in_changes_between_members_as_percent_of_their_mean_size": 2.4}}}]}